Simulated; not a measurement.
{"formula": "SrFe12O19", "space_group": "P6_3/mmc", "property": "the electronic and static permittivities, Born charges and optical vibrations at Γ", "method": {"name": "the dielectric response, starting from the crystal as relaxed in r²SCAN+U (U = 2.5 eV on Fe)", "program": "our DFT code", "run_in": "r²SCAN+U, with HSE06's ε∞", "by_quantity": ["birefringence: HSE06, on the structure from r²SCAN+U, of the electrons alone, at long wavelengths; in size", "electronic permittivity: HSE06, on the structure from r²SCAN+U", "refractive index: HSE06, on the structure from r²SCAN+U, of the electrons alone, at long wavelengths"], "in_general": "Perturbation theory gives the electronic permittivity and, except in most magnets, the Born charges. Where it can't take the ground state's functional, another stands in. Harmonic vibrations give the ions' part. Against measurements, r²SCAN's electronic permittivity was typically 5% off (HSE06's 2%), at worst 31% high or 66% low, and the top frequency 3%. Across 120 crystals, r²SCAN's static permittivity was typically 4% off below 20, and 21% above. Our DFT code gives the electrons' response and force constants. A repeat uses VASP. Our own scripts take slopes where runs give only forces or Berry phases, impose symmetry and sum rules, find the modes, and apply Gonze and Lee's formulas."}, "values": {"electronic_permittivity": "5.56 (in HSE06, on the structure from r²SCAN+U)", "static_permittivity": 24.2, "refractive_index": "2.357 (in HSE06, on the structure from r²SCAN+U)", "birefringence": "0.141 (in HSE06, on the structure from r²SCAN+U)", "lowest_optical_vibration_at_Γ_in_cm⁻¹": "49 (in r²SCAN+U)", "highest_vibration_at_Γ_without_the_longitudinal_shift_in_cm⁻¹": "730 (in r²SCAN+U)", "highest_vibration_at_Γ_with_the_longitudinal_shift_in_cm⁻¹": 730}, "structure": {"cell": {"a": 5.901, "c": 23.041}, "sites": [["Sr", "2c", "1/3", "2/3", 0.25], ["Fe", "2a", 0, 0, 0], ["Fe", "2b", 0, 0, 0.25], ["Fe", "4f", "1/3", "2/3", 0.5272], ["Fe", "4f", "1/3", "2/3", 0.6909], ["Fe", "12k", 0.1688, 0.3376, 0.1092], ["O", "4e", 0, 0, 0.1521], ["O", "4f", "1/3", "2/3", 0.0553], ["O", "6h", 0.8181, 0.6362, 0.25], ["O", "12k", 0.1569, 0.3138, 0.5526], ["O", "12k", 0.4957, 0.9914, 0.1514]], "relaxed_in": "r²SCAN+U (U = 2.5 eV on Fe)", "starting_structure": "a measured one from the Crystallography Open Database"}, "notes_on_the_results": {"notes": ["Our DFT code calculated the vibrations at Γ and the Born charges in r²SCAN+U, from the forces and the Berry phases with atoms moved, for the relaxed crystal, in its magnetic order. Perturbation theory here doesn't take that functional with spin, so the electronic permittivity is HSE06's, on the same structure. The field's k-mesh was a little too coarse. So the response is corrected by half of the change that PBEsol+U shows from that mesh to a converged one, since HSE06's electronic permittivity changed by about that share in our tests. Uncorrected, its mean is 5.51. In our tests HSE06's electronic permittivity was 5% below the measured one in MnO, and 7 to 25% below PBEsol+U's in four oxides.", "Electronic permittivity ε∞, with the ions held: 5.78 in the plane of a and b and 5.12 along c, with a mean of 5.56. Well below the gap and above the vibrations, the mean gives a refractive index of 2.357, and the birefringence is 0.141, with the lower index for a field along c.", "Born charges in e, as means over directions, with their range over an element's sites: Sr +2.67, Fe +3.24 to +4.43, O −2.69 to −2.25.", "Static permittivity, with the ions free and the cell held: 22.3 in the plane of a and b and 28.0 along c, with a mean of 24.2. Of the 18.6 that the ions add to the mean, 3.23 comes from the vibration at 64 cm⁻¹ (kinetic energy 86% Sr), 2.44 from that at 283 cm⁻¹ (83% O and 16% Fe) and 2.38 from that at 59 cm⁻¹ (76% Fe and 23% Sr). The polar vibrations' mean frequency, weighted by what each adds and taken over inverse squares, is 103 cm⁻¹.", "Optical vibrations at Γ, without the longitudinal shift, run from 49 to 730 cm⁻¹, and number 189. The lowest one's kinetic energy is 70% Fe and 30% O, and the highest one's 99% O. With the field that a long polar wave brings, the polar vibrations reach 716 cm⁻¹ at most, so the highest frequency is still the 730 of one that isn't polar.", "For comparison, the crystal was relaxed again and calculated wholly in PBEsol, with a U of 3.5 eV on Fe. Its volume there is 0.9% smaller. That gives a mean electronic permittivity of 7.79 and a static one of 29.6, with the lowest vibration at 44 cm⁻¹."], "on_the_method": {"caveats": ["Our DFT code calculated the vibrations at Γ and the Born charges in r²SCAN+U, from the forces and the Berry phases with atoms moved, for the relaxed crystal, in its magnetic order. Perturbation theory here doesn't take that functional with spin, so the electronic permittivity is HSE06's, on the same structure. The field's k-mesh was a little too coarse. So the response is corrected by half of the change that PBEsol+U shows from that mesh to a converged one, since HSE06's electronic permittivity changed by about that share in our tests. Uncorrected, its mean is 5.51. In our tests HSE06's electronic permittivity was 5% below the measured one in MnO, and 7 to 25% below PBEsol+U's in four oxides."]}}, "run_times": {"this_calculation": ["Our DFT code, r²SCAN+U finite-difference Γ-point phonons with their ground state (64 atoms, 50 k-points, spin-polarised): 86 min on 16 vCPUs (AMD EPYC).", "Our DFT code, r²SCAN+U single point with Berry-phase polarisation, 29 runs (64 atoms, 50 k-points, spin-polarised): 3.0 to 35 min each on 32 vCPUs, summing to 4.6 h.", "Our DFT code, HSE06 single point (64 atoms, 9 k-points, spin-polarised): 3.0 min on 16 vCPUs (Intel Xeon).", "Our DFT code, HSE06 DFPT permittivity and Born charges with their ground state (64 atoms, 9 k-points, spin-polarised): 31 min on 32 vCPUs (AMD EPYC).", "Our DFT code, PBEsol+U single point (64 atoms, 16 k-points, spin-polarised): 29 s on 4 vCPUs (AMD EPYC).", "Our DFT code, PBEsol+U single point, 2 runs (64 atoms, 98 k-points, spin-polarised): 62 to 80 s each on 16 vCPUs.", "Our DFT code, PBEsol+U single point with band energies, 6 runs (64 atoms, 98 k-points, spin-polarised): from 39 s (bands at 3 k-points) to 2.5 min (bands at 10 k-points) on 16 vCPUs, summing to 7.5 min.", "Our DFT code, PBEsol+U DFPT permittivity and Born charges with their ground state (64 atoms, 9 k-points, spin-polarised): 7.7 min on 16 vCPUs (AMD EPYC).", "Our DFT code, PBEsol+U DFPT permittivity and Born charges with their ground state (64 atoms, 50 k-points, 72-point k-mesh for the field's response in a reduced basis, spin-polarised): 13 min on 32 vCPUs (AMD EPYC).", "Our DFT code, PBEsol+U relaxation (64 atoms, 16 k-points, spin-polarised, 5 steps): 26 s on 16 vCPUs (AMD EPYC).", "Our DFT code, PBEsol+U DFPT Γ-point phonons, permittivity and Born charges with their ground state (64 atoms, 54 k-points, 80-point k-mesh for the field's response in a reduced basis, spin-polarised): 1.9 h on 32 vCPUs (AMD EPYC).", "Together these used 261 vCPU-hours."]}}